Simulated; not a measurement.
{"formula": "Ti4VAl3", "space_group": "Pmma", "property": "electric field gradients and quadrupole couplings", "method": {"name": "r²SCAN", "program": "dft", "known_error": "In our tests on 74 crystals, none a known magnet or with a U, 83 quadrupole couplings lay typically 10% from the measured ones, but small ones can be far off, and in four salts with nearly degenerate d orbitals Fe's Mössbauer splittings were mostly 1.6 to 3 times too large."}, "notes": ["The gradients are for atoms at rest. Vzz is the tensor's principal value of largest size. A coupling is the size of eQVzz/h, for the isotope's tabulated quadrupole moment Q (Stone, IAEA, INDC(NDS)-0833, 2021). A site's number counts its element's sites in the structure's order.", "The gradients are those of the magnetic state, whose order, uneven filling of the orbitals or slight distortion can give a site a gradient or an asymmetry that the structure's symmetry forbids. Where it makes a site's atoms differ, the largest is given. An NQR line leaves out the hyperfine field of that order, which would split it.", "The remaining notes are on the crystal's structure and ground state.", "r²SCAN can give a metal moments that are too large, or that the real one lacks, and can choose the wrong order."], "caution": "Some of these results are doubtful; see the notes after them.", "structure": {"cell": {"a": 9.218, "b": 5.745, "c": 4.891}, "sites": [["Ti", "4g", 0, 0.2448, 0], ["Ti", "4k", 0.25, 0.2469, 0.3404], ["V", "2c", 0, 0, 0.5], ["Al", "2d", 0, 0.5, 0.5], ["Al", "2e", 0.25, 0, 0.8333], ["Al", "2f", 0.25, 0.5, 0.8352]], "relaxed_in": "r²SCAN", "starting_structure": "a calculated one from the Alexandria database"}, "values": {"sites": {"Ti1": {"Vzz_1e21_V_per_m2": 2.32, "asymmetry": 0.06, "isotope": "49Ti", "quadrupole_coupling_size_MHz": 13.9, "highest_NQR_line_MHz": 2.97}, "Ti2": {"Vzz_1e21_V_per_m2": -2.1, "asymmetry": 0.93, "isotope": "49Ti", "quadrupole_coupling_size_MHz": 12.5, "highest_NQR_line_MHz": 2.43}, "V": {"Vzz_1e21_V_per_m2": -1.35, "asymmetry": 0.26, "isotope": "51V", "quadrupole_coupling_size_MHz": 1.7, "highest_NQR_line_MHz": 0.362}, "Al1": {"Vzz_1e21_V_per_m2": 2.01, "asymmetry": 0.01, "Vzz_axis": "towards a neighbouring Al", "isotope": "27Al", "quadrupole_coupling_size_MHz": 7.14, "highest_NQR_line_MHz": 2.14}, "Al2": {"Vzz_1e21_V_per_m2": 1.65, "asymmetry": 0.13, "Vzz_axis": "along b (towards a neighbouring Al)", "isotope": "27Al", "quadrupole_coupling_size_MHz": 5.86, "highest_NQR_line_MHz": 1.75}, "Al3": {"Vzz_1e21_V_per_m2": -1.5, "asymmetry": 0.59, "Vzz_axis": "along c", "isotope": "27Al", "quadrupole_coupling_size_MHz": 5.3, "highest_NQR_line_MHz": 1.5}}}, "ground_state": {"method": "r²SCAN", "program": "dft", "energy_above_hull_meV_per_atom": 10, "magnetic_order": "antiferromagnetic"}, "notes_on_the_results": {"notes": ["By Löwdin's projections, Al1's p orbital along the axis of Vzz holds 0.75 electrons, and the two across it 0.96 each on average; Al2's p orbital along the axis of Vzz holds 0.78 electrons, and the two across it 0.96 each on average; Al3's p orbital along the axis of Vzz holds 0.93 electrons, and the two across it 0.80 each on average. These counts move charge from anions to cations, so they compare only between sites with like neighbours, and to about 0.03 electron. In our tests such counts followed large changes of a gradient, but not always those of about 10%.", "At Ti1, Ti2 and V, a coarser mesh of k-points may change the gradient by up to a quarter, or by 0.04 × 10²¹ V/m² where it is small.", "Where the asymmetry is near 1, Vzz's sign and axis say little."]}, "run_times": {"this_property": ["r²SCAN single point with electric field gradients, 2 runs (32 atoms, spin-polarised): 46 s (108 k-points) and 55 s (192 k-points) on 16 vCPUs (AMD EPYC).", "r²SCAN single point (32 atoms, 168 k-points, spin-polarised): 60 s on 16 vCPUs (AMD EPYC).", "Together these used 43 vCPU-minutes."]}}